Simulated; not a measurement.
{"formula": "PrScO3", "space_group": "Pnma", "property": "phonon spectrum", "method": {"name": "harmonic phonons by finite displacements in r²SCAN", "program": "Our DFT code for the forces and phonopy 4.13 for the interpolation, with our own scripts for the force constants and sums", "known_error": "In our tests of r²SCAN on insulators without moments, the highest optical frequency at Γ, without any longitudinal shift, was typically 1.3% from the measured one (91 crystals) and the entropy at 298 K 1.2% (62), with nine in ten within about 6 and 4%, but one soft polar mode was 30% too low."}, "notes": ["The force constants are from frozen waves at 8 distinct wavevectors, on a superlattice that is at least 11 Å across.", "The LO–TO splitting is from Born charges and ε∞ found by perturbation theory in our DFT code with r²SCAN.", "The sums over the modes are given whether or not the crystal survives to each temperature, and leave out anharmonicity and thermal expansion.", "The sums also lack the part of the 4f electrons that are held in the core.", "An instability between the calculated wavevectors could be missed, as could a weak one to a uniform strain.", "The Debye temperature is that of a Debye spectrum with the same mean frequency, and can lie far from the usual one, which rests on the sound waves.", "The dispersion's lines are in the reciprocal axes of the conventional cell, and run from Γ up to the wave that doubles the primitive cell. A point with * is interpolated, which is least sure for the lowest branches, and can make a real mode imaginary. At ζ = 0 the longitudinal modes have their shift for that direction.", "Wavevectors q are in the reciprocal axes of the conventional cell.", "Our tests of these vibrations against measurement had no crystal with a partly filled 4f shell in the core.", "The remaining notes are on the crystal's structure and ground state.", "Pr is calculated as trivalent, with its 4f electrons held in the core, so their moment and levels are left out. Its PAW file is pslibrary's, regenerated with an added f projector that was set by agreement with VASP.", "Pr's filled 4f level can really lie above the anions' bands, and narrow the gap greatly.", "The gap in r²SCAN is usually too narrow, unless a real 4f level lies inside it."], "values": {"has_imaginary_modes": false, "highest_frequency_cm-1": 670, "optical_frequencies_at_gamma_cm-1": [93, 108, 112, 115, 117, 129, 130, 144, 154, 157, 170, 170, 191, 195, 201, 228, 230, 239, 254, 260, 279, 283, 287, 296, 298, 306, 323, 328, 330, 331, 340, 345, 359, 365, 365, 372, 373, 395, 422, 430, 433, 434, 451, 458, 463, 474, 478, 480, 481, 485, 485, 504, 510, 537, 614, 653, 670], "frequencies_at_zone_boundary_cm-1": {"q = (0, 1/2, 0)": [73, 73, 78, 78, 96, 96, 115, 115, 132, 132, 137, 137, 167, 167, 187, 187, 213, 213, 228, 228, 255, 255, 269, 269, 286, 286, 296, 296, 317, 317, 322, 322, 351, 351, 351, 351, 364, 364, 375, 375, 424, 424, 430, 430, 466, 466, 469, 469, 482, 482, 483, 483, 497, 497, 500, 500, 635, 635, 664, 664], "q = (1/2, 0, 1/2)": [74, 74, 82, 82, 98, 98, 108, 108, 111, 111, 157, 157, 176, 176, 204, 204, 225, 225, 227, 227, 250, 250, 250, 250, 253, 253, 300, 300, 310, 310, 317, 317, 343, 343, 370, 370, 370, 370, 386, 386, 406, 406, 414, 414, 449, 449, 474, 474, 482, 482, 487, 487, 500, 500, 550, 550, 624, 624, 649, 649], "q = (1/2, 1/2, 0)": [79, 79, 79, 79, 99, 99, 99, 99, 128, 128, 128, 128, 202, 202, 202, 202, 226, 226, 226, 226, 265, 265, 265, 265, 291, 291, 291, 291, 324, 324, 324, 324, 348, 348, 348, 348, 380, 380, 380, 380, 404, 404, 404, 404, 471, 471, 471, 471, 484, 484, 484, 484, 502, 502, 502, 502, 656, 656, 656, 656], "q = (1/2, 0, 0)": [85, 85, 94, 94, 103, 103, 104, 104, 121, 121, 126, 126, 173, 173, 213, 213, 214, 214, 238, 238, 253, 253, 261, 261, 291, 291, 299, 299, 304, 304, 335, 335, 349, 349, 352, 352, 373, 373, 393, 393, 395, 395, 409, 409, 471, 471, 473, 473, 479, 479, 488, 488, 501, 501, 512, 512, 651, 651, 652, 652], "q = (0, 0, 1/2)": [87, 87, 89, 89, 92, 92, 105, 105, 117, 117, 141, 141, 172, 172, 188, 188, 226, 226, 240, 240, 247, 247, 260, 260, 270, 270, 306, 306, 320, 320, 330, 330, 339, 339, 353, 353, 361, 361, 390, 390, 400, 400, 406, 406, 459, 459, 471, 471, 472, 472, 482, 482, 516, 516, 531, 531, 648, 648, 656, 656], "q = (0, 1/2, 1/2)": [88, 88, 94, 94, 95, 95, 104, 104, 111, 111, 124, 124, 184, 184, 189, 189, 232, 232, 248, 248, 256, 256, 260, 260, 279, 279, 290, 290, 321, 321, 336, 336, 340, 340, 342, 342, 372, 372, 375, 375, 404, 404, 408, 408, 462, 462, 468, 468, 476, 476, 481, 481, 513, 513, 529, 529, 651, 651, 659, 659], "q = (1/2, 1/2, 1/2)": [89, 89, 89, 89, 98, 98, 98, 98, 125, 125, 125, 125, 211, 211, 211, 211, 221, 221, 221, 221, 233, 233, 233, 233, 296, 296, 296, 296, 310, 310, 310, 310, 361, 361, 361, 361, 383, 383, 383, 383, 397, 397, 397, 397, 462, 462, 462, 462, 483, 483, 483, 483, 525, 525, 525, 525, 642, 642, 642, 642]}, "dispersion_cm-1": {"(ζ, 0, 0)": {"ζ = 0": [0, 0, 0, 93, 109, 112, 115, 117, 129, 130, 144, 154, 157, 170, 170, 191, 201, 216, 228, 230, 245, 254, 260, 279, 287, 296, 297, 298, 306, 323, 328, 331, 340, 344, 359, 365, 365, 372, 373, 395, 409, 430, 433, 434, 451, 458, 458, 463, 474, 478, 481, 485, 485, 504, 510, 535, 614, 653, 657, 670], "ζ = 1/4*": [51, 58, 80, 97, 101, 112, 116, 118, 119, 121, 129, 140, 164, 176, 188, 194, 212, 223, 226, 232, 250, 252, 263, 273, 283, 293, 296, 297, 307, 330, 332, 336, 343, 348, 349, 356, 365, 371, 375, 392, 406, 417, 420, 427, 460, 465, 469, 473, 476, 477, 480, 483, 487, 502, 515, 527, 627, 652, 654, 667], "ζ = 1/2": [85, 85, 94, 94, 103, 103, 104, 104, 121, 121, 126, 126, 173, 173, 213, 213, 214, 214, 238, 238, 253, 253, 261, 261, 291, 291, 299, 299, 304, 304, 335, 335, 349, 349, 352, 352, 373, 373, 393, 393, 395, 395, 409, 409, 471, 471, 473, 473, 479, 479, 488, 488, 501, 501, 512, 512, 651, 651, 652, 652]}, "(0, ζ, 0)": {"ζ = 0": [0, 0, 0, 93, 108, 112, 115, 117, 129, 130, 144, 157, 170, 170, 185, 195, 197, 201, 228, 230, 239, 254, 260, 279, 283, 287, 298, 306, 315, 323, 328, 330, 340, 345, 352, 359, 365, 372, 373, 395, 422, 430, 433, 434, 449, 451, 458, 463, 474, 478, 480, 485, 485, 504, 510, 537, 614, 644, 653, 670], "ζ = 1/4*": [40, 43, 65, 93, 102, 103, 112, 117, 124, 130, 144, 150, 169, 169, 186, 191, 205, 207, 225, 237, 246, 248, 271, 273, 277, 283, 298, 308, 316, 323, 324, 327, 340, 346, 354, 363, 364, 367, 368, 387, 422, 429, 430, 432, 456, 463, 465, 468, 473, 475, 481, 485, 487, 500, 507, 524, 622, 642, 656, 669], "ζ = 1/2": [73, 73, 78, 78, 96, 96, 115, 115, 132, 132, 137, 137, 167, 167, 187, 187, 213, 213, 228, 228, 255, 255, 269, 269, 286, 286, 296, 296, 317, 317, 322, 322, 351, 351, 351, 351, 364, 364, 375, 375, 424, 424, 430, 430, 466, 466, 469, 469, 482, 482, 483, 483, 497, 497, 500, 500, 635, 635, 664, 664]}, "(0, 0, ζ)": {"ζ = 0": [0, 0, 0, 93, 108, 112, 116, 117, 129, 130, 144, 154, 157, 170, 191, 195, 201, 208, 228, 230, 239, 254, 260, 283, 285, 296, 298, 306, 308, 323, 330, 331, 340, 342, 345, 359, 365, 365, 373, 391, 422, 430, 433, 434, 451, 458, 463, 474, 478, 480, 481, 485, 485, 491, 504, 537, 614, 653, 656, 670], "ζ = 1/4*": [52, 55, 93, 95, 99, 107, 109, 118, 118, 120, 121, 153, 160, 179, 196, 203, 205, 209, 212, 230, 240, 259, 276, 276, 276, 281, 295, 299, 328, 333, 336, 337, 339, 342, 350, 353, 353, 364, 368, 382, 405, 415, 423, 427, 454, 460, 462, 474, 476, 479, 481, 482, 499, 507, 518, 536, 630, 650, 653, 668], "ζ = 1/2": [87, 87, 89, 89, 92, 92, 105, 105, 117, 117, 141, 141, 172, 172, 188, 188, 226, 226, 240, 240, 247, 247, 260, 260, 270, 270, 306, 306, 320, 320, 330, 330, 339, 339, 353, 353, 361, 361, 390, 390, 400, 400, 406, 406, 459, 459, 471, 471, 472, 472, 482, 482, 516, 516, 531, 531, 648, 648, 656, 656]}}, "density_of_states": {"bin_width_cm-1": 40, "percent_of_modes": [0, 2, 13, 5, 5, 8, 8, 8, 10, 8, 6, 9, 9, 2, 0, 1, 6]}, "mean_frequency_cm-1": 323, "mean_frequency_by_element_cm-1": {"Pr": 134, "Sc": 301, "O": 393}, "debye_temperature_of_the_mean_frequency_K": 619, "widest_gap_cm-1": 64, "branch_groups": [{"branches": 44, "range_cm-1": [0, 434], "kinetic_energy_percent": {"O": 48, "Pr": 27, "Sc": 25}}, {"branches": 12, "range_cm-1": [449, 550], "kinetic_energy_percent": {"O": 94}}, {"branches": 4, "range_cm-1": [614, 670], "kinetic_energy_percent": {"O": 92}}], "zero_point_energy_meV_per_atom": 60.0, "vibrational_free_energy_meV_per_atom": {"50 K": 60, "100 K": 58, "200 K": 49, "298 K": 32, "600 K": -59, "1000 K": -235}, "vibrational_entropy_J_per_K_mol_atoms": {"50 K": 1.3, "100 K": 4.9, "200 K": 13.3, "298 K": 20.5, "600 K": 35.9, "1000 K": 48.2}, "isochoric_heat_capacity_J_per_K_mol_atoms": {"50 K": 3.0, "100 K": 8.1, "200 K": 16.1, "298 K": 20.0, "600 K": 23.5, "1000 K": 24.4}, "isochoric_specific_heat_at_298_K_J_per_g_K": 0.427, "mean_on_site_force_constant_N_per_m": {"Pr": 204, "Sc": 270, "O": 163}, "rms_displacement_along_one_axis_at_298_K_Å": {"Pr": 0.07, "Sc": 0.061, "O": 0.08}, "rms_displacement_along_one_axis_at_0_K_Å": {"Pr": 0.033, "Sc": 0.039, "O": 0.057}, "rms_displacement_by_axis_at_298_K_Å": {"Pr": {"a": 0.067, "b": 0.071, "c": 0.07}, "Sc": {"a": 0.062, "b": 0.061, "c": 0.062}, "O": {"a": 0.079, "b": 0.083, "c": 0.079}}}, "structure": {"cell": {"a": 5.812, "b": 8.054, "c": 5.618}, "sites": [["Pr", "4c", 0.0536, 0.25, 0.4855], ["Sc", "4a", 0, 0, 0], ["O", "4c", 0.4638, 0.25, 0.603], ["O", "8d", 0.2023, 0.5548, 0.7017]], "relaxed_in": "r²SCAN", "starting_structure": "a measured one from the Crystallography Open Database"}, "ground_state": {"method": "r²SCAN", "program": "our DFT code", "energy_above_hull_meV_per_atom": 0, "magnetic_order_without_4f_moments": "none"}, "notes_on_the_results": {"notes": ["The optical frequencies at Γ are without the shift of the longitudinal modes, which takes none above the highest.", "The zone's boundary is listed only where a wave doubles the cell. The softest mode there has 70% of its kinetic energy on Pr, 16% on O and 14% on Sc, and moves the atoms mostly along c. Pr moves furthest."]}, "run_times": {"this_property": ["Our DFT code, r²SCAN single point, 21 runs (20 atoms, 32 k-points): 12 to 25 s each on 4 vCPUs (AMD EPYC), summing to 6.9 min.", "Our DFT code, r²SCAN single point, 60 runs (40 atoms, 16 k-points): 11 to 26 s each on 16 vCPUs (AMD EPYC), summing to 16 min.", "Our DFT code, r²SCAN DFPT permittivity and Born charges with their ground state (20 atoms, 36 k-points, 144-point k-mesh for the field's response in a reduced basis): 86 s on 16 vCPUs (AMD EPYC).", "phonopy, phonon spectrum and thermal properties from given force constants (20 atoms): 4 s on 4 vCPUs (AMD EPYC).", "phonopy, phonon density of states from given force constants (20 atoms): 3 s on 4 vCPUs (AMD EPYC).", "phonopy, phonon dispersion from given force constants (20 atoms): 2 s on 4 vCPUs (AMD EPYC).", "Together these used 5.1 vCPU-hours."]}}